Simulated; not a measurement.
{"formula": "Ce(HPO3)2", "space_group": "P-3m1", "property": "lattice thermal conductivity", "of": {"temperature_K": 300}, "method": {"name": "harmonic phonons by finite displacements in r²SCAN+rVV10", "program": "Our DFT code for the forces and phonopy 4.13 for the interpolation, with our own scripts for the force constants and sums", "known_error": "In our tests of r²SCAN, 11 of 136 crystals with a measured structure had an imaginary mode, and in 7 crystals whose lowest mode was at 20i to 73i cm⁻¹, VASP's lay within 9 cm⁻¹ of it."}, "notes": ["The remaining notes are on the crystal's structure and ground state.", "The gap in r²SCAN+rVV10 is typically 20 to 30% too narrow, by our tests."], "caution": "Some of these results are doubtful; see the notes after them.", "structure": {"cell": {"a": 5.748, "c": 5.186}, "sites": [["Ce", "1a", 0, 0, 0], ["H", "2d", "1/3", "2/3", 0.4056], ["P", "2d", "1/3", "2/3", 0.6755], ["O", "6i", 0.1867, 0.8133, 0.7616]], "relaxed_in": "r²SCAN+rVV10", "starting_structure": "a measured one from the Crystallography Open Database"}, "values": {"conductivity_W_per_m_K": null}, "ground_state": {"method": "r²SCAN+rVV10", "program": "our DFT code", "energy_above_hull_meV_per_atom": 120, "magnetic_order": "none"}, "notes_on_the_results": {"notes": ["No conductivity was calculated, since the Boltzmann equation needs every phonon to be real.", "There are imaginary modes at 1 of the 4 wavevectors that were calculated. The lowest calculated mode is 54i cm⁻¹ at Γ. It has 100% of its kinetic energy on O, and moves the atoms mostly perpendicular to c. O moves furthest. So the crystal would distort at 0 K, unless zero-point motion prevents it. Heat can make such a structure stable, which harmonic phonons can't show.", "The remaining notes are on the crystal's structure and ground state.", "Its volume ends 6% smaller and its cell's c ends 8% shorter than in the measured structure from which it began. The calculation leaves out thermal and zero-point expansion."]}, "run_times": {"this_property": ["Our DFT code, r²SCAN+rVV10 single point (11 atoms, 6×6×6 k-mesh): 12 s on 4 vCPUs (AMD EPYC).", "Our DFT code, r²SCAN+rVV10 single point, 37 runs: from 8 s (11 atoms, 6×6×6 k-mesh) to 18 s (22 atoms, 108 k-points) on 16 vCPUs (AMD EPYC), summing to 8.5 min.", "Our DFT code, r²SCAN DFPT permittivity and Born charges with their ground state (11 atoms, 150 k-points, 6×6×6 k-mesh for the field's response in a reduced basis, 800-point k-mesh for the sum of the electric susceptibility): 69 s on 16 vCPUs (AMD EPYC).", "phonopy, phonon spectrum and thermal properties from given force constants (11 atoms): 3 s on 4 vCPUs (AMD EPYC).", "phonopy, phonon density of states from given force constants (11 atoms): 2 s on 4 vCPUs (AMD EPYC).", "Together these used 2.6 vCPU-hours."]}}